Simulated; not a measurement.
{"formula": "LaAuGe2", "space_group": "Cmcm", "property": "Mössbauer parameters", "of": {"nucleus": "197Au"}, "method": {"name": "r²SCAN", "program": "dft", "known_error": "Those of linear gold(I) were 11 to 38% too small, and those of square-planar gold(III) up to 1.9 mm/s off, most of all where the measured one is near zero."}, "notes": ["Spin–orbit coupling is left out, which can move the gradients at and beside Au. In our tests it moved some heavy elements' by next to nothing, and Bi's in Bi₂Se₃ by over half.", "The line was fitted to shifts from −1.47 to +2.45 mm/s, so one outside that range may be further off."], "values": {"sites": {"Au": {"isomer_shift_mm_per_s": null, "quadrupole_splitting_mm_per_s": -0.47, "Vzz_1e21_V_per_m2": -4.13, "asymmetry": 0.65, "Vzz_axis": "along b (towards a neighbouring Ge)"}}}, "structure": {"cell": {"a": 4.517, "b": 17.722, "c": 4.456}, "sites": [["La", "4c", 0, 0.1033, 0.25], ["Au", "4c", 0, 0.3259, 0.25], ["Ge", "4c", 0, 0.4676, 0.25], ["Ge", "4c", 0, 0.7522, 0.25]], "relaxed_in": "r²SCAN", "starting_structure": "a guess, made by putting other elements into another crystal's structure, and relaxing or resizing it with learned potentials"}, "ground_state": {"method": "r²SCAN", "program": "dft", "energy_above_hull_meV_per_atom": 35, "magnetic_order": "none"}, "notes_on_the_results": {"notes": ["The parameters are for atoms at rest. Velocities are for the γ ray of 77.3 keV. The splitting has the sign of eQVzz, for the ground level's tabulated quadrupole moment Q of +547 mb (Stone, IAEA, INDC(NDS)-0833, 2021).", "At Au the isomer shift comes out as +3.24 mm/s.", "At Au, a coarser mesh of k-points changes the quadrupole splitting by 0.02 mm/s.", "By Löwdin's projections in the DFT code, Au's d orbitals hold 9.52 electrons, and dxy + dx²−y² − (dxz + dyz)/2 − dz² is 0.00, with z along the axis of Vzz. These counts move charge from anions to cations, so they compare only between sites with like neighbours, and to about 0.03 electron. A positive imbalance makes Vzz more positive, but uneven p orbitals, which aren't counted, often outweigh it.", "The isomer shift is against a source in Pt, from the density at the nucleus by a straight line that is fitted to the measured shifts of 12 sites. It misses those by nearly a fifth of their range, so the shift isn't given as a value."]}, "run_times": {"this_property": ["r²SCAN single point with electric field gradients (8 atoms, 2,160 k-points): 2.6 min on 4 vCPUs (Intel Xeon).", "r²SCAN single point with electric field gradients on a coarser k-mesh as a check (8 atoms, 1,050 k-points): 2.0 min on 4 vCPUs (Intel Xeon).", "r²SCAN single point (8 atoms, 540 k-points): 42 s on 4 vCPUs (AMD EPYC).", "Together these used 22 vCPU-minutes."]}}